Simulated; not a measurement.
{"formula": "K2CN2", "space_group": "C2/m", "property": "lattice thermal conductivity", "of": {"temperature_K": 300}, "method": {"name": "the phonons' Boltzmann equation with three-phonon, four-phonon and isotope scattering, and wave-like tunnelling between branches, on forces from r²SCAN", "program": "The DFT code, and phono3py 4.13, with our own scripts for the force constants, the four-phonon rates and the isotopes' scattering", "known_error": "In our test of r²SCAN near 300 K on 44 crystals that are bonded in three dimensions, it lay typically 13% above single crystals' measured values and 50% above polycrystals', and one in ten was off by a factor of 2. Our first tests had four-phonon rates from the quartic constants alone. With this record's method, on r²SCAN's or r²SCAN+rVV10's forces from the DFT code, 68 crystals' conductivities near 300 K lay a median of 12% above their measured values, and missed them by a factor of 1.3 on average. Most of those have no molecular ion."}, "notes": ["The crystal is taken as perfectly ordered, and any mixing of its elements on one kind of site, as in a solid solution, would usually lower the conductivity, and greatly if their masses differ widely.", "The conductivity is a mean over directions, for the perfect lattice as it is at 0 K, whether or not that survives to this temperature.", "The force constants were fitted to the forces in 218 randomly displaced supercells, with Born charges found by perturbation theory with r²SCAN.", "The strongest bonds set the cubic forces' share, which says little of a loosely held atom.", "The carriers' medians are weighted by the heat that each mode carries, and that of the free path needn't be the product of the other two. These medians follow whichever modes still carry the heat, so more scattering can raise them.", "Branches are counted from the lowest at each wavevector.", "The phonons' mesh has 2,662 wavevectors, and a listed mode's share of the heat is that of all its equivalent wavevectors together. The modes nearest Γ also stand for the longer waves that the mesh misses, so their shares, and those of the lowest frequencies, depend on the mesh.", "Tunnelling between branches is in the conductivity, and is left out of the shares of the heat and of the medians.", "The grains' walls are taken to scatter every phonon. The values by axis within one grain have the bulk crystal's tunnelling.", "Wavevectors q are in the reciprocal axes of the conventional cell.", "The remaining notes are on the crystal's structure and ground state.", "The gap in r²SCAN is typically 20 to 30% too narrow, by our tests."], "caution": "The crystal's structure or ground state is in some doubt; see the notes after the results.", "structure": {"cell": {"a": 5.784, "b": 5.686, "c": 5.74, "beta": 108.41}, "sites": [["K", "4i", 0.3239, 0, 0.7127], ["C", "2a", 0, 0, 0], ["N", "4i", 0.1606, 0, 0.2021]], "relaxed_in": "r²SCAN", "starting_structure": "a calculated one from the Materials Project"}, "values": {"conductivity_W_per_m_K": 3.4, "conductivity_by_axis_W_per_m_K": {"a": 3.4, "b": 3.0, "c": 3.6}, "principal_conductivities_W_per_m_K": [3.0, 3.2, 3.9], "isotopically_pure_conductivity_W_per_m_K": 3.4, "conductivity_in_100_nm_grains_W_per_m_K": 2.9, "conductivity_by_axis_within_one_100_nm_grain_W_per_m_K": {"a": 2.8, "b": 2.6, "c": 3.1}, "frequency_below_which_heat_is_carried_in_100_nm_grains_cm-1": {"50%": 85, "90%": 147}, "percent_of_heat_by_the_lowest_three_branches_in_100_nm_grains": 69, "lattice_thermal_diffusivity_mm2_per_s": 1.9, "isochoric_heat_capacity_MJ_per_m3_K": 1.77, "heat_carriers": {"median_free_path_nm": 7.0, "median_speed_km_per_s": 2.5, "median_lifetime_ps": 2.5, "percent_of_heat_capacity_that_carries_half_the_heat": 5.7}, "frequency_below_which_heat_is_carried_cm-1": {"50%": 79, "90%": 144}, "percent_of_heat_by_frequency_cm-1": {"0 to 20": 8, "20 to 40": 13, "40 to 60": 14, "60 to 80": 16, "80 to 100": 16, "100 to 120": 12, "120 to 140": 10, "140 to 160": 6, "160 to 180": 1, "over 180": 4}, "percent_of_heat_by_branch": {"1": 30, "2": 25, "3": 18, "4": 10, "5": 5, "6": 8, "7 to 15": 5}, "modes_that_carry_the_most_heat": [{"branch": 1, "at": "q = (1/11, 0, −1/11)", "equivalent_wavevectors": 2, "frequency_cm-1": 16, "speed_km_per_s": 2.5, "lifetime_ps": 120, "percent_of_heat": 1.5}, {"branch": 2, "at": "q = (0, 1/11, 0)", "equivalent_wavevectors": 2, "frequency_cm-1": 14, "speed_km_per_s": 2.5, "lifetime_ps": 110, "percent_of_heat": 1.4}, {"branch": 1, "at": "q = (1/11, 0, 0)", "equivalent_wavevectors": 2, "frequency_cm-1": 12, "speed_km_per_s": 2.3, "lifetime_ps": 98, "percent_of_heat": 1.1}, {"branch": 3, "at": "q = (1/11, 1/11, −1/11)", "equivalent_wavevectors": 4, "frequency_cm-1": 40, "speed_km_per_s": 4.8, "lifetime_ps": 12, "percent_of_heat": 1.0}, {"branch": 3, "at": "q = (1/11, 1/11, 0)", "equivalent_wavevectors": 4, "frequency_cm-1": 36, "speed_km_per_s": 4.6, "lifetime_ps": 13, "percent_of_heat": 0.9}, {"branch": 1, "at": "q = (1/11, 1/11, 0)", "equivalent_wavevectors": 4, "frequency_cm-1": 21, "speed_km_per_s": 3.4, "lifetime_ps": 22, "percent_of_heat": 0.9}, {"branch": 2, "at": "q = (0, 0, 1/11)", "equivalent_wavevectors": 2, "frequency_cm-1": 13, "speed_km_per_s": 2.9, "lifetime_ps": 47, "percent_of_heat": 0.8}, {"branch": 1, "at": "q = (0, 1/11, 1/11)", "equivalent_wavevectors": 4, "frequency_cm-1": 19, "speed_km_per_s": 2.6, "lifetime_ps": 30, "percent_of_heat": 0.7}], "heat_capacity_weighted_anharmonic_linewidth_percent_of_frequency": 3.1, "cubic_forces_at_classical_thermal_displacements_percent_of_harmonic": 20, "four_phonon_percent_of_heat_carrying_phonons_scattering": 13, "tunnelling_percent_of_conductivity": 6}, "ground_state": {"method": "r²SCAN", "program": "dft", "energy_above_hull_meV_per_atom": 0, "magnetic_order": "none"}, "notes_on_the_results": {"notes": ["The isotopes' scattering is by Tamura's formula, with each atom's density of modes from our own sum over 66,666 wavevectors, in place of phono3py's widths.", "The four-phonon rates are our own sum of the golden rule. Beside the quartic constants, their amplitude has the cubic ones in second order, which cancel much of the quartic term where stiff bonds swing.", "Resonances, which the three-phonon rates already count, are subtracted from the four-phonon ones, and a rate that then falls below zero is set to zero.", "The direction of the lowest principal value lies along b.", "The conductivity would be 16% higher without four-phonon scattering, and 2% lower in the relaxation-time approximation.", "Our own correction for the longest sound waves, which phono3py's mesh samples poorly, gives 6% of the conductivity.", "Tunnelling isn't calculated again for the mean values without four-phonon scattering, with one isotope of each element and in grains, but is held at 0.22 W/(m K).", "By the fitted force constants, the lowest optical mode at Γ is 86 cm⁻¹, moving the atoms mostly along b, with 80% of its kinetic energy on K and 20% on N; and the lowest mode of the waves that double the cell, at q = (0, 0, 1/2), is 44 cm⁻¹, moving the atoms mostly along b, with 80% of its kinetic energy on K and 20% on N.", "A separate calculation of its harmonic spectrum, by frozen waves, found no imaginary mode at its own wavevectors.", "The remaining notes are on the crystal's structure and ground state.", "Learned potentials relaxed some other structures of this formula and put them higher, and DFT didn't calculate them, so one may still be lower."]}, "run_times": {"this_property": ["Drawing of randomly displaced supercells: 1 s on 4 vCPUs (AMD EPYC).", "r²SCAN single point, 218 runs: from 5 s (20 atoms, 2×2×2 k-mesh) to 20 s (30 atoms, 12 k-points) on 4 vCPUs (AMD EPYC), summing to 38 min.", "r²SCAN single point, 4 runs (30 atoms, 18 k-points): 5 to 8 s each on 16 vCPUs (AMD EPYC), summing to 28 s.", "r²SCAN DFPT permittivity and Born charges with their ground state (5 atoms, 96 k-points, further k-points of its own for the field's response): 12 s on 4 vCPUs (AMD EPYC).", "phono3py and our own script, phonon Boltzmann transport with three-phonon scattering and randomly sampled four-phonon processes, after a fit of force constants to given forces (5 atoms, 2,662 three-phonon q-points): 23 min on 16 vCPUs (AMD EPYC).", "Together these used 8.8 vCPU-hours."]}}